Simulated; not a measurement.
{"formula": "Cs2SnSbH", "space_group": "P2_1/m", "property": "effective masses", "method": {"name": "r²SCAN+rVV10 without spin–orbit coupling or phonons, as the bare bands' conductivity masses, averaged over each edge's carriers at 300 K", "program": "The DFT code and BoltzTraP2 26.3.1", "known_error": "In our tests against HSE06 with spin–orbit coupling, r²SCAN's mean masses were 8% off for the electrons of 12 semiconductors and 13% off for the holes of nine, which were mostly too light."}, "notes": ["A carrier's mass is the harmonic mean over directions.", "The distance to the next band is the least at one k-point, among the states within 0.1 eV of the edge.", "Spin–orbit coupling on its heavy atoms can change the masses markedly.", "Coordinates of k are in the reciprocal axes of the conventional cell.", "The remaining notes are on the crystal's structure and ground state.", "Without spin–orbit coupling, a narrow gap in r²SCAN+rVV10 of a compound of Sb, Te, Hg or Tl can be too wide as well as too narrow."], "values": {"electron_mass_mₑ": 0.25, "electron_masses_by_direction_mₑ": {"along b": 0.1, "at 2° from c": 0.63, "at 2° from the normal to the bc plane": 1.4}, "electron_density_of_states_mass_mₑ": 0.63, "effective_density_of_conduction_states_at_300_K_per_cm3": 1.2e+19, "conduction_bottom_at": "near k = (0.37, 0, −0.44)", "distance_to_the_next_conduction_band_eV": 0.41, "hole_mass_mₑ": 0.72, "hole_masses_by_direction_mₑ": {"at 13° from the normal to the ab plane": 0.38, "along b": 0.81, "at 13° from a": 3.6}, "hole_density_of_states_mass_mₑ": 1.3, "effective_density_of_valence_states_at_300_K_per_cm3": 3.6e+19, "valence_top_at": "near k = (0.37, 0, −0.44)", "distance_to_the_next_valence_band_eV": 0.41}, "structure": {"cell": {"a": 7.366, "b": 4.527, "c": 11.55, "beta": 100.12}, "sites": [["Cs", "2e", 0.2044, 0.25, 0.4134], ["Cs", "2e", 0.7078, 0.25, 0.9361], ["Sn", "2e", 0.6717, 0.25, 0.3087], ["Sb", "2e", 0.1599, 0.25, 0.7908], ["H", "2e", 0.4508, 0.25, 0.207]], "relaxed_in": "r²SCAN+rVV10", "starting_structure": "a calculated one from the Alexandria database"}, "ground_state": {"method": "r²SCAN+rVV10", "program": "dft", "energy_above_hull_meV_per_atom": 0, "magnetic_order": "none"}, "run_times": {"this_property": ["r²SCAN+rVV10 single point with band energies, 6 runs (10 atoms, 72 k-points): from 12 s (bands at 253 k-points) to 33 s (bands at 320 k-points) on 16 vCPUs, summing to 2.6 min.", "r²SCAN+rVV10 single point with band energies (10 atoms, 72 k-points, bands at 1 k-point): 21 s on 4 vCPUs (Intel Xeon).", "BoltzTraP2, band interpolation and Boltzmann transport (10 atoms, 4 bands, 735 irreducible k-points): 19 s on 4 vCPUs (AMD EPYC).", "Together these used 44 vCPU-minutes."]}}